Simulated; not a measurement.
{"formula": "Sb2Te3", "space_group": "R-3m", "property": "a dopant's or impurity's charge states, levels and formation energy", "of": {"defect": "interstitial Li"}, "series": ["Guests between the atoms in Sb2Te3 (R-3m)", "Li between the atoms in different crystals"], "results": {"r²SCAN+rVV10": {"method": {"name": "r²SCAN+rVV10 supercell at one k-point, searched from several starting structures in PBEsol, corrected for its size, and set against HSE06's band edges, with the energies of the states that are stable or nearly so from a larger supercell of 95 atoms at four k-points", "program": "VASP 6.6.1 for the supercells and the alignment of the band edges, and our DFT code for the host's permittivities, gap in HSE06 and competing phases, with our own scripts for the search, the relaxations and the size correction", "known_error": "As it's run here, against 10 measured levels of interstitials (all in Si or Ge), this method was 0.08 eV off on average, or 7% of the gap (18% at worst), where guessing mid-gap is 27% off. Any that it didn't find in the gap (2) count as at its edge. That passed our mark. For impurities of all sorts it missed our pass mark in Ge, since it lacked over a fifth of the levels and it often mistook the change from one guest to another: 29 levels were 24% of the gap off on average, and mostly too high. The tests of the method as it's run here weren't blind: the calculation, and our rules for which values count, were refined after results on those cases had been seen, though nothing was fitted to them. Formation energies were checked only for 8 interstitial 3d metals in Si, and were 0.43 eV (16%) from measured ones on average, and mostly too low.", "formation_energies": "They are VASP's, all lowered by 0.01 eV, which is our DFT code's difference from it on single points at a charge of +1, each with its own elements. That is because VASP's PAW files here are lighter."}, "values": {"host_band_gap_in_HSE06_eV": 0.43, "stable_charges": [1, 0], "transition_levels": [{"charges": "+1/0", "rests_on": "a hydrogen-like model with r²SCAN's band mass", "above_valence_band_eV": 0.43, "below_conduction_band_eV": 0.0, "kind": "shallow donor"}], "formation_energy_with_fermi_level_at_valence_band_top_eV": {"+1": 0.34, "0": 0.77}, "formation_energy_with_fermi_level_in_mid_gap_eV": 0.55, "growth_for_these_energies": {"favours_the_defect": "most", "chemical_potentials_from_elements_at_0_K_eV": {"Li": -1.66}, "in_equilibrium_with": ["elemental Sb", "solid Li₂Te from the Materials Project"]}}, "bader_charges": {"method": "Bader's partition of r²SCAN+rVV10's density in our DFT code, on VASP's structures and spins, in units of e. They are usually much smaller than formal charges.", "by_the_cell's_charge": {"+1": {"guest": 0.88, "nearest_neighbours": [{"element": "Sb", "count": 2, "mean_charge": 0.58, "in_the_perfect_crystal": 0.59}, {"element": "Te", "count": 6, "mean_charge": -0.46, "in_the_perfect_crystal": -0.35}]}}}, "second_code": {"method": "Our DFT code repeated the stable states in r²SCAN+rVV10 as single points on VASP's structures and spins, with its own PAW files and its own energies of the elements. It then searched each for a lower electronic state, with the spin free and the atoms held. The structures, the band edges, any change in a larger supercell and any hydrogen-like estimate are taken from the first calculation, so those aren't checked.", "formation_energy_from_the_elements_in_mid_gap": {"VASP_eV": -1.1, "dft_eV": -1.11, "difference_as_percent": -0.8}, "search_by_charge": {"+1": "It found no state more than 0.05 eV lower."}}}, "HSE06": {"method": {"name": "HSE06 supercell at one k-point, with the atoms relaxed from where r²SCAN+rVV10 left them after a search in PBEsol, and corrected for its size, with r²SCAN+rVV10's changes of energy in a larger supercell of 95 atoms at four k-points", "program": "Our DFT code, after the semilocal runs in VASP 6.6.1, with our own scripts for the search, the relaxations and the size correction", "known_error": "As it's run here, against 9 measured levels of interstitials (all in Si or Ge), this method was 0.13 eV off on average, or 12% of the gap (28% at worst), where guessing mid-gap is 26% off. Any that it didn't find in the gap (2) count as at its edge. That missed our pass mark, since it lacked over a fifth of the levels. It gave no value for 1 more. For impurities of all sorts it missed our pass mark in Ge, since it lacked over a fifth of the levels and it often mistook the change from one guest to another: 30 levels were 24% of the gap off on average, and mostly too high. The tests of the method as it's run here weren't blind: the calculation, and our rules for which values count, were refined after results on those cases had been seen, though nothing was fitted to them."}, "values": {"host_band_gap_eV": 0.47, "stable_charges": [1, 0], "transition_levels": [{"charges": "+1/0", "rests_on": "a hydrogen-like model with r²SCAN's band mass", "above_valence_band_eV": 0.47, "below_conduction_band_eV": 0.0, "kind": "shallow donor"}]}}, "DD-RSH-CAM": {"method": {"name": "DD-RSH-CAM supercell at one k-point, with the atoms relaxed from where r²SCAN+rVV10 left them after a search in PBEsol, and corrected for its size, with r²SCAN+rVV10's changes of energy in a larger supercell of 95 atoms at four k-points", "program": "Our DFT code, after the semilocal runs in VASP 6.6.1, with our own scripts for the search, the relaxations and the size correction", "known_error": "As it's run here, against 9 measured levels of interstitials (all in Si or Ge), this method was 0.23 eV off on average, or 20% of the gap (54% at worst), and mostly too high, where guessing mid-gap is 26% off. Any that it didn't find in the gap (2) count as at its edge. That missed our pass mark, since it lacked over a fifth of the levels. It gave no value for 1 more. For impurities of all sorts it missed our pass mark in Ge, since it lacked over a fifth of the levels and it often mistook the change from one guest to another: 30 levels were 23% of the gap off on average, and mostly too high. The tests of the method as it's run here weren't blind: the calculation, and our rules for which values count, were refined after results on those cases had been seen, though nothing was fitted to them."}, "values": {"host_band_gap_eV": 0.28, "stable_charges": [1, 0], "transition_levels": [{"charges": "+1/0", "rests_on": "a hydrogen-like model with r²SCAN's band mass", "above_valence_band_eV": 0.28, "below_conduction_band_eV": 0.0, "kind": "shallow donor"}]}}}, "agreement": "The functionals r²SCAN+rVV10, HSE06 and DD-RSH-CAM agree that this defect can turn positive (a donor level), and that it is stable at a charge of +1 and 0. A level counts here however deep it is, and needn't dope the crystal. The one level that can be compared is (+1/0): r²SCAN+rVV10, HSE06 and DD-RSH-CAM make it shallow by the same hydrogen-like model, and differ by under 1% of the gap. These results aren't independent: the hybrids start from r²SCAN+rVV10's structures and spins, or from each other's, and try no other charge, and r²SCAN+rVV10 takes HSE06's band edges.", "formation_energy_from_the_elements_in_mid_gap": {"about": "The guest comes from its element at 0 K, and any atom that it replaces returns to its own, so no compound limits their chemical potentials. The Fermi level is in the middle of HSE06's gap, and each method has its own lowest charge there. The elements have r²SCAN's structures and magnetic orders in each method, but for weak moments and moves worth under 0.05 eV, and any change that r²SCAN found in a larger supercell is added in each. Unless it's noted otherwise, the r²SCAN and rev-vdW-DF2 values are VASP's, shifted by our DFT code's difference from it on single points in r²SCAN. The HSE06 value comes from the same code and supercells as its levels, with no dispersion forces. The rev-vdW-DF2 value comes from single points in VASP on r²SCAN's structures and spins, at each charge within 0.5 eV of the lowest in r²SCAN. HSE06's and rev-vdW-DF2's formation energies haven't been checked against measurements.", "r²SCAN+rVV10": {"program": "VASP, shifted towards our DFT code", "charge": 1, "energy_eV": -1.11}, "HSE06": {"program": "our DFT code", "charge": 1, "energy_eV": -1.08, "by_charge_with_fermi_level_at_valence_band_top_eV": {"+1": -1.32}}, "rev-vdW-DF2": {"program": "VASP, shifted towards our DFT code", "charge": 1, "energy_eV": -0.98}, "agreement": {"on_the_sign": "they agree", "spread_eV": 0.13, "spread_as_percent_of_the_mean_size": 12}}, "explaining_quantities": {"about": "These are for the first supercell, and the charges that came out stable, except those whose energy is only an estimate. Each functional relaxes from the last one's structure, and stops once it's predicted to gain under 8 meV more (16 in r²SCAN, after its first step), so distances may be a few hundredths of an Å off its own minimum, or still the last one's. One k-point can split bonds that should be equal, by as much as 6% for a soft centre in a narrow gap, and so a splitting of that size doesn't show a real distortion. A guest's move off its site may be false too. Orbitals are Kohn–Sham ones at the supercell's one k-point, which misses the band edges, and count from that functional's own valence-band top with no correction for the cell's charge, so they aren't transition levels. The nearest atoms needn't all be bonded.", "host_band_edges_on_r²SCAN+rVV10's_structure_with_the_mean_potentials_aligned": {"r²SCAN+rVV10": {"valence_band_top_eV": 0.0, "conduction_band_bottom_eV": 0.26}, "HSE06": {"valence_band_top_eV": -0.16, "conduction_band_bottom_eV": 0.27}}, "host_static_permittivity_in_r²SCAN_principal_values": [32.1, 232.4, 232.4], "r²SCAN+rVV10": {"moments_and_shares": "within VASP's atomic spheres", "by_charge": {"+1": {"no_atom_moved_in_this_functional": true, "nearest_atoms_Å": {"Te": [2.91, 2.92, 2.93, 2.93, 2.94, 2.94], "Sb": [3.3, 3.31]}, "largest_move_of_a_host_atom_Å": 0.13, "the_cell's_moment_μB": 0, "highest_filled_orbital": {"eV": -0.31, "percent_on_the_guest": 0}, "lowest_empty_orbital": {"eV": 0.35, "percent_on_the_guest": 0}}}}, "HSE06": {"moments_and_shares": "Hirshfeld's and Voronoi's, in our DFT code", "by_charge": {"+1": {"nearest_atoms_Å": {"Te": [2.92, 2.93, 2.93, 2.93, 2.94, 2.94], "Sb": [3.32, 3.32]}, "largest_move_of_a_host_atom_Å": 0.13, "the_cell's_moment_μB": 0, "highest_filled_orbital": {"eV": -0.29, "percent_on_the_guest": 0}, "lowest_empty_orbital": {"eV": 0.62, "percent_on_the_guest": 1}}}}, "DD-RSH-CAM": {"moments_and_shares": "Hirshfeld's and Voronoi's, in our DFT code", "by_charge": {"+1": {"nearest_atoms_Å": {"Te": [2.91, 2.92, 2.92, 2.92, 2.93, 2.93], "Sb": [3.3, 3.31]}, "largest_move_of_a_host_atom_Å": 0.14, "the_cell's_moment_μB": 0, "highest_filled_orbital": {"eV": -0.3, "percent_on_the_guest": 0}, "lowest_empty_orbital": {"eV": 0.45, "percent_on_the_guest": 1}}}}}, "structure": {"host": {"relaxed_in": "r²SCAN+rVV10", "relaxed_by": "our DFT code", "cell": {"a": 4.286, "c": 30.922}, "sites": [["Sb", "6c", 0, 0, 0.3973], ["Te", "3a", 0, 0, 0], ["Te", "6c", 0, 0, 0.2145]], "starting_structure": "a measured one from the Crystallography Open Database"}, "defect_in_r²SCAN+rVV10": {"supercell_vectors_Å": [[10.716, -3.712, 0.0], [-4.286, 2.475, -10.307], [0.0, 14.849, 0.0]], "the_16_nearest_atoms_from_the_guest_by_charge_Å": {"+1": [["Te", 2.14, -1.25, -1.54], ["Te", -2.14, 1.25, 1.55], ["Te", -2.18, -1.24, -1.52], ["Te", 0.0, 2.5, -1.53], ["Te", 0.0, -2.5, 1.54], ["Te", 2.17, 1.25, 1.54], ["Sb", 0.03, -0.01, -3.3], ["Sb", -0.02, 0.02, 3.31], ["Te", 4.27, 2.5, -1.46], ["Te", -0.04, -4.95, -1.47], ["Te", -4.27, -2.51, 1.48], ["Te", 0.04, 4.96, 1.5], ["Te", -4.31, 2.5, -1.48], ["Te", 4.32, -2.5, 1.48], ["Sb", -2.16, 3.72, -3.19], ["Sb", 2.16, -3.72, 3.19]]}}}, "notes": {"on all the methods": ["Charges from +1 to −1 were calculated, in a supercell of 50 atoms whose images lie 11.3 Å apart. There, at one mean-value k-point, away from Γ, VASP relaxed 36 defect structures with PBEsol, and then, with r²SCAN+rVV10, the best at each charge that the defect held. A relaxation stops, often at its first step in the second functional, once it is predicted to gain under 4 meV more in the first or 8 meV in the second (16 after its first step), and that gain is counted. One that runs out of steps may have up to 50 meV left. The size correction (after Kumagai and Oba) uses a static permittivity of 32 to over 200 by axis. Across a direct gap of only 0.29 eV that permittivity may be too large, and so the correction too small. It may also be unconverged. Of the structures in PBEsol, 24 began from random places, at a charge of +1. An earlier best structure at each such charge was also relaxed further in PBEsol, towards a tolerance of 0.2 meV. Where PBEsol left other forms near the best there, the lowest few were relaxed in r²SCAN+rVV10 too. That stage found no clearly lower state that is counted. Since the first supercell's size can decide between close structures, one more of them, at a charge of +1, was relaxed in r²SCAN+rVV10 in a larger one too. No clearly lower state came of that.", "Only its likeliest places and some random ones were calculated, so a lower one may have been missed.", "A guest that takes a host atom's site, and leaves that atom between the others, can count as this defect too, but the search often misses such forms. The values aren't compared with those of the two as separate defects, which may cost less.", "Only the nearest neighbours are listed, so longer bonds may be left out.", "Every value leaves out spin–orbit coupling, which in r²SCAN+rVV10 narrows the host's gap by 0.16 eV (59%).", "The host was relaxed with its symmetry kept. On a coarser k-mesh that both codes took, VASP's gap with the supercell's PAW files differs from our DFT code's in HSE06 by −0.080 eV (−18.4%), and in DD-RSH-CAM by −0.078 eV (−27.9%). The conduction-band bottom is set by our DFT code's gap, so depths below it from VASP's cells would change by as much against VASP's own.", "DD-RSH-CAM's share of exact exchange comes from the electronic permittivity in r²SCAN, and wasn't made self-consistent. Fitted to the screening in the random-phase approximation on r²SCAN's bands, its inverse range is 1.18 Å⁻¹.", "Spin–orbit coupling closes the host's gap in r²SCAN, or nearly does, and may invert its bands, so that gap's change may understate how far the edges move.", "The search can still miss a lower structure. In 91 settled defects of a random sample, twelve further random starting structures at each charge that they held lowered the least energy at some Fermi level by over 0.1 eV in 11, in r²SCAN's first supercell. The median of those falls was 0.4 eV (17% of the gap), and the largest 1.9 eV. Counting unstable charges too, 27 of 424 states fell by over 0.1 eV. This record's search had one more round than was tested there, and how often that still misses a structure wasn't measured.", "To scale any error here, 0.1 eV is 23% of this crystal's gap in HSE06. The tests and other runs of ours that the methods' notes cite mostly used earlier builds of the programs."], "on r²SCAN+rVV10": ["Aligned by the mean electrostatic potential, HSE06's valence-band top lies 0.16 eV below r²SCAN+rVV10's, and its conduction-band bottom 0.02 eV above r²SCAN+rVV10's, whose gap is 0.26 eV with the supercell's settings. Unless it is said below, a deep level stays put while those edges move, so its depth changes by that edge's shift.", "With r²SCAN+rVV10, VASP also relaxed the states that are stable or nearly so in a larger supercell, of 95 atoms whose images lie 14.9 Å apart, and corrected them likewise. That changed their energies by +0.02 eV at +1. In that cell they and the perfect crystal were last relaxed with four k-points in place of one, which by itself changed their energies by up to 0.01 eV. The results include those changes, while the structures are the first cell's. Any other charge takes the change of the nearest one that was repeated. Counting from the valence-band top, the first cell alone gave (+1/0) shallow, under 0.01 eV from the conduction-band bottom by a hydrogen-like model.", "The level (+1/0) is shallow: no deeper state of its electron was found by a search that began in PBEsol, and a hydrogen-like model with a calculated band mass of 0.28 free-electron masses binds it by under 0.01 eV.", "At a charge of +1, it has 6 Te at 2.91 to 2.94 Å and 2 Sb at 3.31 Å.", "From its element at 0 K, whatever else that would form, it costs 1.66 eV less.", "The chemical potentials rest on energies at 0 K in r²SCAN+rVV10, by our DFT code, of the elements, the host and any competing phases, each relaxed within its symmetry and searched for lower magnetic states in small cells. Those phases were picked from lists of known and predicted crystals by earlier calculations and learned potentials' estimates, so one may have been missed. Unmeasured cells that seem to be only the host with a little of the guest weren't counted."], "on HSE06": ["Our DFT code then relaxed the perfect cell and two of the defect's structures in HSE06, on the same lattice but without dispersion forces. The perfect cell's atoms moved by up to 0.03 Å, which gained 0.04 eV, and the defect's structures were given the same moves beforehand. The valence-band top and the gap of 0.47 eV are HSE06's by our DFT code for the crystal's own cell, whose atoms were relaxed likewise, but on a k-mesh and with its symmetry kept. That widened the gap by 0.04 eV.", "At each structure's end our DFT code searched for a lower electronic state, with the net spin free. The atoms were held in that search, so it can miss a state that is lower only once they have moved. For the states that count it found none more than 0.03 eV lower.", "With r²SCAN+rVV10, VASP also relaxed the states that are stable or nearly so in a larger supercell, of 95 atoms whose images lie 14.9 Å apart, and corrected them likewise. That changed their energies by +0.02 eV at +1. In that cell they and the perfect crystal were last relaxed with four k-points in place of one, which by itself changed their energies by up to 0.01 eV. HSE06 wasn't run in that cell, and its energies at those charges are given the same changes. Any other charge takes the change of the nearest one that was repeated.", "As the Fermi level rises through the gap, the defect's charge goes from +1 to 0. (+1/0) is shallow: no deeper state of its electron was found, and a hydrogen-like model with a calculated band mass of 0.28 free-electron masses binds it by under 0.01 eV. No negative state was found to be stable in the gap.", "Counting from the valence-band top, the study from r²SCAN+rVV10's energies, in HSE06's gap of 0.43 eV on r²SCAN's structure, has (+1/0) shallow, under 0.01 eV from the conduction-band bottom by a hydrogen-like model.", "At a charge of +1, it has 6 Te at 2.93 Å and 2 Sb at 3.32 Å.", "In HSE06 some of the charge is in a band at a charge of 0, so that state is left out.", "The defect's own relaxation in HSE06 gained 0.01 eV at +1.", "These further numbers aren't settled. A state at a charge of 0 isn't counted, since some of the charge is in a band. If it is counted, then by HSE06's own states, at +1 and 0, (+1/0) lies 0.05 eV inside the conduction band. The energy of so spread an electron depends on the cell. At its one k-point, the perfect crystal's lowest empty level lies 0.14 eV above the conduction-band bottom, and the electron gains up to 0.08 eV by exchange with itself.", "A shallow level's depth isn't the hybrid's own, since the model takes the mass and permittivity that the study in r²SCAN used."], "on DD-RSH-CAM": ["Our DFT code then relaxed the perfect cell and two of the defect's structures in DD-RSH-CAM, on the same lattice but without dispersion forces. The perfect cell's atoms moved by up to 0.01 Å, which gained 0.00 eV, and the defect's structures were given the same moves beforehand. The valence-band top and the gap of 0.28 eV are DD-RSH-CAM's by our DFT code for the crystal's own cell, whose atoms were relaxed likewise, but on a k-mesh and with its symmetry kept. That hardly changed the gap. DD-RSH-CAM's share of exact exchange falls from 100% at short range to 3% at long range, which is the inverse of the crystal's electronic permittivity, and is half way between at 0.4 Å.", "At each structure's end our DFT code searched for a lower electronic state, with the net spin free. The atoms were held in that search, so it can miss a state that is lower only once they have moved. For the states that count it found none more than 0.03 eV lower.", "With r²SCAN+rVV10, VASP also relaxed the states that are stable or nearly so in a larger supercell, of 95 atoms whose images lie 14.9 Å apart, and corrected them likewise. That changed their energies by +0.02 eV at +1. In that cell they and the perfect crystal were last relaxed with four k-points in place of one, which by itself changed their energies by up to 0.01 eV. DD-RSH-CAM wasn't run in that cell, and its energies at those charges are given the same changes. Any other charge takes the change of the nearest one that was repeated.", "As the Fermi level rises through the gap, the defect's charge goes from +1 to 0. (+1/0) is shallow: no deeper state of its electron was found, and a hydrogen-like model with a calculated band mass of 0.28 free-electron masses binds it by under 0.01 eV. No negative state was found to be stable in the gap.", "Counting from the valence-band top, the study from r²SCAN+rVV10's energies, in HSE06's gap of 0.4 eV, has (+1/0) shallow, under 0.01 eV from the conduction-band bottom by a hydrogen-like model.", "At a charge of +1, it has 6 Te at 2.92 Å and 2 Sb at 3.31 Å.", "In DD-RSH-CAM some of the charge is in a band at a charge of 0, so that state is left out.", "The defect's own relaxation in DD-RSH-CAM gained 0.00 eV at +1.", "These further numbers aren't settled. A state at a charge of 0 isn't counted, since some of the charge is in a band. If it is counted, then by DD-RSH-CAM's own states, at +1 and 0, (+1/0) lies 0.10 eV inside the conduction band. The energy of so spread an electron depends on the cell. At its one k-point, the perfect crystal's lowest empty level lies 0.16 eV above the conduction-band bottom, and the electron gains up to 0.05 eV by exchange with itself.", "A shallow level's depth isn't the hybrid's own, since the model takes the mass and permittivity that the study in r²SCAN used."]}, "run_times": ["HSE06 single point, with a search for lower states, in our DFT code (50 atoms): 622 s on 8 vCPUs (Intel Xeon).", "HSE06 relaxation, with a search for lower states, in our DFT code, 3 runs (50 to 51 atoms): 333 to 506 s each on 8 vCPUs (AMD EPYC, Intel Xeon).", "HSE06 band edges of the host in our DFT code (5 atoms): 8 s on 16 vCPUs (AMD EPYC).", "HSE06 relaxation of the host's own cell in our DFT code (5 atoms): 22 s on 8 vCPUs (Intel Xeon).", "HSE06 band edges of the host in our DFT code (5 atoms): 18 s on 8 vCPUs (Intel Xeon).", "DD-RSH-CAM single point, with a search for lower states, in our DFT code (50 atoms): 535 s on 8 vCPUs (Intel Xeon).", "DD-RSH-CAM relaxation, with a search for lower states, in our DFT code, 3 runs (50 to 51 atoms): 379 to 747 s each on 8 vCPUs (AMD EPYC, Intel Xeon).", "DD-RSH-CAM band edges of the host in our DFT code (5 atoms): 7 s on 16 vCPUs (AMD EPYC).", "DD-RSH-CAM relaxation of the host's own cell in our DFT code (5 atoms): 43 s on 8 vCPUs (Intel Xeon).", "DD-RSH-CAM band edges of the host in our DFT code (5 atoms): 16 s on 8 vCPUs (AMD EPYC).", "HSE06 single point of a reference in our DFT code (1 atoms): 7 s on 8 vCPUs (AMD EPYC).", "r²SCAN+rVV10 single point, with a search for lower states, in our DFT code, 2 runs (50 to 51 atoms): 75 to 78 s each on 8 vCPUs (Intel Xeon).", "r²SCAN+rVV10 single point of a reference in our DFT code (1 atoms): 4 s on 8 vCPUs (Intel Xeon)."]}